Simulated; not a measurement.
{"title": "Dissociative adsorption, on bare α-Al₂O₃(0001): SiMe₃Cl dissociates at its bond to Cl", "sort": "dissociative adsorption", "process": "Steps of this sort occur in an inhibitor's adsorption for area-selective deposition. These molecules and this surface are one of many combinations that were calculated for comparison, and need not be a working process.", "equation": "SiMe₃Cl → SiMe₃* + Cl*", "notation": "A star marks what is bound to the surface. Me is methyl.", "surface": "bare α-Al₂O₃(0001)", "molecules": ["SiMe₃Cl, chlorotrimethylsilane"], "series": [{"series": "on several surfaces: SiMe₃Cl dissociates at its bond to Cl", "what_changes": "the surface", "here": "bare α-Al₂O₃(0001)"}, {"series": "on bare α-Al₂O₃(0001): SiMe₃L dissociates at its bond to L", "what_changes": "the ligand L", "here": "Cl"}, {"series": "on bare α-Al₂O₃(0001): a precursor of Si dissociates at its bond to Cl", "what_changes": "the rest of the precursor", "here": "SiMe₃Cl"}], "method": {"slab": "The slab was cut from the bulk crystal, with 4 Al–O₃–Al layers, of which the lowest is held. Its back is bare and relaxed. The cell has r²SCAN+rVV10's own lattice constants. For this record DFT relaxed all but the 35 held atoms of the slab's 140 (Al₅₆O₈₄), in a periodic cell of 12.58 by 12.58 Å at 120° (1.37 nm²) that is 25 Å high.", "dft": "Plane-wave PAW DFT in our DFT code, with a cutoff of 540 eV (around which the plane waves fade out), the Γ point alone, Gaussian smearing of 0.01 eV and a dipole correction. Each gas is one molecule in a box, at the same cutoff. Structures were converged on r²SCAN+rVV10's own forces, to 0.03 eV/Å unless a doubt says otherwise, by our optimiser, in which a learned potential only chooses the next point. Each energy is then a single point with a search for lower electronic states, magnetic ones included. The values in HSE06-D3(BJ), rev-vdW-DF2, RPBE and ωB97M-V are such single points on r²SCAN+rVV10's structures, and not those methods' own minima or saddles. RPBE has no dispersion term, so can put a state that dispersion binds, as it does a large adsorbed molecule, far too high.", "search": "Paths were searched with the potential PET-MAD (PET-MAD-S 1.6, learned from r²SCAN without spin), with D3(BJ) added. From 3 choices of reacting atoms it relaxed 215 poses with the bonds half made, tried to climb from 35 of them to saddles, and drove the bonds from 20 other starts, and found 20 paths, repeats included. The choices were of these sorts: with the molecule's Si brought to an O atom bonded to three Al, and its Cl to an Al atom bonded to three O, across the bond between those; with the molecule's Si brought to an O atom bonded to three Al, and its Cl to an Al atom bonded to three O. A second learned potential made 151 further searches for saddles and relaxed 200 poses of the adsorbed gas. 8 of the lowest paths were then tried in DFT. The record gives one that runs downhill from the gas if there is one, and otherwise the lowest, preferring those without side reactions. Each saddle has a negative curvature in DFT, and was followed down on both sides. A lower path, or another reaction altogether, may exist. Any barrier between the gas and the path's start wasn't searched for in DFT.", "zero_point_terms": "They are harmonic, from the vibrations of 13 atoms at and around the reacting bonds, with all the others held. Each is for r²SCAN+rVV10's own states, and needn't suit a method whose value is between others. None is given for a value whose free molecule isn't wholly among those atoms.", "warnings": "The optimiser's points go through the program's interface for dynamics, which can warn of a trajectory's energy whenever the search jumps to an unrelated structure. A real change of electronic state at a given structure shows against its single point, and is then listed as a doubt."}, "known_errors": ["This sort of step missed our check against measurements. Against 2 measured activation energies of water's and methanol's sticking on Si(001), with zero-point terms added, r²SCAN+rVV10 was off by 0.45 eV on average (123% of their mean size), and too low in each. On the same structures the error was 0.27 eV (74%) in HSE06-D3(BJ), 0.33 eV (92%) in rev-vdW-DF2, 0.15 eV (40%) in RPBE. An apparent activation energy of sticking is only a rough measure of the saddle's energy from the gas. No precursor was checked.", "In 97 random steps of this kind, searched with one potential, a second search with twice the tries found a path more than 0.1 eV lower, or one with no barrier, in 16, where barriers averaged 0.9 eV. Three slower ones hadn't ended, and neither search can find a mechanism that wasn't among its routes.", "On our structures, mostly of non-metals, VASP's single points repeated 133 of r²SCAN+rVV10's barriers to 0.008 eV on average (1% of their mean size), and 159 reaction energies to 0.012 eV (1%). A finer k-mesh moved such values by under 0.01 eV on average (under 1%), and by 0.17 eV at most.", "Energies are electronic ones, extrapolated to no smearing, with no zero-point, thermal or entropy terms and no spin–orbit coupling. They hold for this slab and coverage, and the slab's size wasn't varied for this case."], "reacting_bonds": {"site_and_mechanism": "with the molecule's Si brought to an O atom bonded to three Al, and its Cl to an Al atom bonded to three O", "bonds_to_form": ["Si141–O125", "Cl154–Al139"], "bonds_to_break": ["Si141–Cl154"]}, "outcome": "One saddle was found on the path.", "values": [{"quantity": "barrier", "definition": "The energy of the saddle less that of the path's start.", "eV": {"r²SCAN+rVV10": 1.28, "HSE06-D3(BJ)": 1.24, "rev-vdW-DF2": 1.22, "RPBE": 1.43, "ωB97M-V": 1.26}, "agreement": "The slab's 4 methods with dispersion span 0.06 eV, or 5% of r²SCAN+rVV10's value.", "zero_point_term_to_add_eV": {"r²SCAN+rVV10": -0.02}}, {"quantity": "saddle's energy from the gas", "definition": "The energy of the saddle less that of the reactants apart. It's negative where the saddle lies below the gas's level.", "eV": {"r²SCAN+rVV10": 0.16, "HSE06-D3(BJ)": -0.07, "rev-vdW-DF2": 0.22, "RPBE": 1.21, "ωB97M-V": 0.12}, "agreement": "The slab's 4 methods with dispersion disagree on the sign, and span 0.29 eV, or 181% of r²SCAN+rVV10's value. RPBE, without dispersion, has the same sign as r²SCAN+rVV10."}, {"quantity": "reverse barrier", "definition": "The energy of the saddle less that of the path's end.", "eV": {"r²SCAN+rVV10": 1.95, "HSE06-D3(BJ)": 1.96, "rev-vdW-DF2": 1.78, "RPBE": 1.43, "ωB97M-V": 2.01}, "agreement": "The slab's 4 methods with dispersion span 0.23 eV, or 12% of r²SCAN+rVV10's value.", "zero_point_term_to_add_eV": {"r²SCAN+rVV10": -0.01}}, {"quantity": "adsorption energy", "definition": "The energy of the path's start less that of the reactants apart. It's negative where the gas binds, before it reacts. Only places near the reacting sites were searched.", "eV": {"r²SCAN+rVV10": -1.12, "HSE06-D3(BJ)": -1.31, "rev-vdW-DF2": -1.0, "RPBE": -0.22, "ωB97M-V": -1.14}, "agreement": "The slab's 4 methods with dispersion agree on the sign, and span 0.31 eV, or 28% of r²SCAN+rVV10's value. RPBE, without dispersion, has the same sign as r²SCAN+rVV10."}, {"quantity": "reaction energy", "definition": "The energy of the path's end less that of the reactants apart. It's negative where the step releases energy. The product is the minimum in which this path ends, and may not be the lowest.", "eV": {"r²SCAN+rVV10": -1.8, "HSE06-D3(BJ)": -2.03, "rev-vdW-DF2": -1.56, "RPBE": -0.22, "ωB97M-V": -1.89}, "agreement": "The slab's 4 methods with dispersion agree on the sign, and span 0.47 eV, or 26% of r²SCAN+rVV10's value. RPBE, without dispersion, has the same sign as r²SCAN+rVV10."}, {"quantity": "reaction energy to the lowest product found", "definition": "The same equation's energy, to the lowest product of a separate search over sites and conformers, which a learned potential proposed and DFT relaxed. No path to that product was calculated. This case's series take this value. Its route or site, before it relaxed: with the molecule's Si brought to an O atom bonded to three Al, and its Cl to an Al atom bonded to three O. In it O125 is bonded to Si141, Al138, Al111 and Al104; Al134 is bonded to O121, O113, O132 and Cl154; Si141 is bonded to O125, C146, C150 and C142; Cl154 is bonded to Al134. The surface has also rebuilt (O82–Al138, O89–Al138 and O97–Al138 formed), which the value includes.", "eV": {"r²SCAN+rVV10": -2.12, "HSE06-D3(BJ)": -2.34, "rev-vdW-DF2": -1.85, "RPBE": -0.58, "ωB97M-V": -2.18}, "agreement": "The slab's 4 methods with dispersion agree on the sign, and span 0.49 eV, or 23% of r²SCAN+rVV10's value. RPBE, without dispersion, has the same sign as r²SCAN+rVV10."}], "notes": ["No rate is given, since the barrier or the vibrations that were calculated don't support one."], "states": {"about": "All of these are r²SCAN+rVV10's, unless a key names another method. An atom's number is its place in the cell, and a bonded neighbour is any atom within about 1.3 times the sum of the covalent radii, which at a saddle can be a mere contact. Energies count from the surface before the step, with any arriving gas far away. An imaginary wavenumber is from DFT's curvature along a direction that the optimiser's model gave, so its size is a lower limit. A slab's gap and edges are those of the whole thin slab at its k-points, surface states and underside included, so they aren't the material's own. Where a molecule has no bound empty level, its LUMO is a state of its box. The dipole is the whole cell's, and is positive where its positive end is on top.", "in_order": [{"state": "the surface before the step", "is": "a minimum", "bonded_neighbours_Å": {"O125": "Al138 1.69, Al111 1.80, Al104 1.89", "Al139": "O126 1.69, O130 1.69, O118 1.69"}, "bader_charges_e": {"O125": -1.71, "Al139": 2.55}, "gap_eV": {"r²SCAN+rVV10": 5.37, "HSE06-D3(BJ)": 6.18}, "band_edges_from_the_vacuum_eV": {"r²SCAN+rVV10": {"highest_filled": -6.65, "lowest_empty": -1.29}, "HSE06-D3(BJ)": {"highest_filled": -7.37, "lowest_empty": -1.19}}, "dipole_e_Å": 0.01}, {"state": "the arriving gas", "is": "a molecule of SiC₃H₉Cl", "lengths_Å": {"Si141–Cl154": 2.08}, "bonded_neighbours_Å": {"Si141": "C150 1.86, C146 1.86, C142 1.86, Cl154 2.08", "Cl154": "Si141 2.08"}, "bader_charges_e": {"Si141": 2.96, "Cl154": -0.81}, "homo_lumo_gap_eV": {"r²SCAN+rVV10": 7.09, "HSE06-D3(BJ)": 7.36}}, {"state": "the path's start", "is": "a minimum", "energy_eV": -1.12, "lengths_Å": {"Si141–O125": 4.53, "Cl154–Al139": 2.36, "Si141–Cl154": 2.17}, "bonded_neighbours_Å": {"O125": "Al138 1.69, Al111 1.80, Al104 1.89", "Al139": "O126 1.71, O118 1.71, O130 1.71, Cl154 2.36", "Si141": "C150 1.84, C146 1.85, C142 1.86, Cl154 2.17", "Cl154": "Si141 2.17, Al139 2.36"}, "bader_charges_e": {"O125": -1.71, "Al139": 2.56, "Si141": 2.93, "Cl154": -0.82, "sum over the atoms from the gas": 0.01}, "gap_eV": {"r²SCAN+rVV10": 5.26, "HSE06-D3(BJ)": 5.99}, "dipole_e_Å": 0.55}, {"state": "the saddle", "is": "a saddle", "energy_eV": 0.16, "lengths_Å": {"Si141–O125": 2.93, "Cl154–Al139": 2.19, "Si141–Cl154": 2.82}, "angles_deg": {"Cl154–Si141–O125": 85, "Si141–Cl154–Al139": 102}, "imaginary_wavenumber_per_cm": 126, "bonded_neighbours_Å": {"O125": "Al138 1.75, Al111 1.81, Al104 1.92", "Al139": "O126 1.72, O118 1.73, O130 1.74, Cl154 2.19", "Si141": "C146 1.83, C150 1.84, C142 1.85", "Cl154": "Al139 2.19"}, "bader_charges_e": {"O125": -1.69, "Al139": 2.57, "Si141": 2.8, "Cl154": -0.79, "sum over the atoms from the gas": -0.01}, "gap_eV": {"r²SCAN+rVV10": 3.48, "HSE06-D3(BJ)": 4.51}, "dipole_e_Å": 0.3, "other_bonds_since_the_reactants": "O82–Al138, O89–Al138 and O97–Al138 formed"}, {"state": "the path's end", "is": "a minimum", "energy_eV": -1.8, "lengths_Å": {"Si141–O125": 1.77, "Cl154–Al139": 2.14, "Si141–Cl154": 3.75}, "bonded_neighbours_Å": {"O125": "Si141 1.77, Al138 1.83, Al111 1.92, Al104 2.17", "Al139": "O126 1.73, O130 1.76, O118 1.77, Cl154 2.14", "Si141": "O125 1.77, C146 1.86, C142 1.87, C150 1.87", "Cl154": "Al139 2.14"}, "bader_charges_e": {"O125": -1.74, "Al139": 2.56, "Si141": 3.0, "Cl154": -0.85, "sum over the atoms from the gas": 0.0}, "gap_eV": {"r²SCAN+rVV10": 4.8, "HSE06-D3(BJ)": 5.59}, "dipole_e_Å": -0.54, "other_bonds_since_the_reactants": "O82–Al138, O89–Al138 and O97–Al138 formed"}]}, "structures": {"about": "Positions in Å of the reacting groups and the atoms that hold them, with the vacuum along +z. The slab is periodic in its plane, so two bonded atoms may be printed a cell apart. The minima and saddles are r²SCAN+rVV10's.", "the path's start": "Al104 10.77 2.09 11.48; Al111 8.10 1.58 11.75; O118 10.53 3.57 12.60; O125 9.60 1.14 12.63; O126 8.72 5.78 12.60; O130 7.71 3.10 12.63; Al138 9.89 -0.52 12.71; Al139 8.99 4.15 13.05; Si141 7.64 2.93 16.30; C142 7.96 3.21 18.11; H143 7.26 2.60 18.69; H144 8.97 2.91 18.38; H145 7.81 4.25 18.39; C146 8.08 1.23 15.75; H147 9.13 1.02 15.96; H148 7.48 0.50 16.30; H149 7.90 1.08 14.69; C150 6.00 3.56 15.75; H151 5.84 4.58 16.09; H152 5.91 3.53 14.66; H153 5.20 2.94 16.17; Cl154 9.11 4.26 15.41", "the saddle": "Al104 10.75 2.13 11.52; Al111 8.09 1.61 11.80; O118 10.51 3.59 12.58; O125 9.59 1.14 12.69; O126 8.72 5.77 12.59; O130 7.71 3.13 12.61; Al138 9.88 -0.50 12.15; Al139 8.99 4.17 13.16; Si141 9.40 1.15 15.61; C142 10.65 1.82 16.81; H143 11.05 0.98 17.39; H144 11.47 2.27 16.26; H145 10.24 2.58 17.47; C146 9.91 -0.56 15.22; H147 10.91 -0.66 14.80; H148 9.92 -1.02 16.22; H149 9.20 -1.10 14.60; C150 7.57 1.34 15.76; H151 7.31 1.94 16.63; H152 7.21 1.86 14.87; H153 7.12 0.35 15.80; Cl154 9.15 3.95 15.33", "the path's end": "Al104 10.79 2.16 11.46; Al111 8.06 1.61 11.81; O118 10.47 3.56 12.59; O125 9.57 1.02 12.85; O126 8.72 5.78 12.53; O130 7.74 3.13 12.62; Al138 9.87 -0.59 12.03; Al139 8.97 4.23 13.25; Si141 9.64 0.91 14.61; C142 11.05 1.92 15.30; H143 11.96 1.32 15.23; H144 11.19 2.88 14.82; H145 10.83 2.10 16.35; C146 9.97 -0.83 15.19; H147 10.94 -1.22 14.89; H148 9.96 -0.75 16.29; H149 9.20 -1.54 14.89; C150 7.96 1.32 15.31; H151 8.09 1.56 16.37; H152 7.46 2.17 14.85; H153 7.34 0.43 15.23; Cl154 8.94 4.50 15.37"}, "run_times": ["search for the step's paths with the learned potential PET-MAD and D3(BJ) (154 atoms): 3,565 s on 16 vCPUs (Intel Xeon).", "first guesses at the step's saddles with the learned potential PET-MAD and D3(BJ) (154 atoms): 720 s on 16 vCPUs (AMD EPYC).", "searches for saddles and their ends with a learned potential, and not DFT, 3 runs (154 atoms): 19 to 175 s each on one shared H100.", "turning groups about their bonds, with no energies: 3 s on 4 vCPUs (AMD EPYC).", "relaxations with a learned potential, and not DFT, 2 runs (154 atoms): 37 to 47 s each on one shared H100.", "checks of the proposed structures with the learned potential PET-MAD and D3(BJ), 2 runs (154 atoms): 33 to 345 s each on 8 vCPUs (AMD EPYC).", "r²SCAN+rVV10 relaxation in our DFT code, with the learned potential PET-MAD choosing the steps, 8 runs (140 to 154 atoms): 44 to 117 s each on 16 vCPUs (AMD EPYC).", "r²SCAN+rVV10 single point in our DFT code, with a search for lower electronic states, 11 runs (140 to 154 atoms): 43 to 216 s each on 16 vCPUs (AMD EPYC, Intel Xeon).", "r²SCAN+rVV10 relaxation of a molecule in our DFT code, with the learned potential PET-MAD choosing the steps (14 atoms): 17 s on 8 vCPUs (AMD EPYC).", "r²SCAN+rVV10 single point of a molecule in our DFT code, with a search for lower electronic states (14 atoms): 23 s on 8 vCPUs (AMD EPYC).", "r²SCAN+rVV10 search for saddles and their ends in our DFT code, with the learned potential PET-MAD choosing the steps (154 atoms): 1,753 s on 16 vCPUs (AMD EPYC).", "search for the lowest product with the learned potential PET-MAD and D3(BJ) (154 atoms): 695 s on 16 vCPUs (AMD EPYC).", "rev-vdW-DF2 single point in our DFT code, with a search for lower electronic states, 2 runs (140 to 154 atoms): 53 to 79 s each on 16 vCPUs (AMD EPYC, Intel Xeon).", "RPBE single point in our DFT code, with a search for lower electronic states, 2 runs (140 to 154 atoms): 35 to 47 s each on 16 vCPUs (AMD EPYC).", "HSE06-D3(BJ) single point in our DFT code, with a search for lower electronic states, 2 runs (140 to 154 atoms): 16 to 25 s each on one H200.", "ωB97M-V single point in our DFT code, with a search for lower electronic states, 2 runs (140 to 154 atoms): 21 to 44 s each on one H200.", "rev-vdW-DF2 single point of a molecule in our DFT code, with a search for lower electronic states (14 atoms): 24 s on 8 vCPUs (AMD EPYC).", "RPBE single point of a molecule in our DFT code, with a search for lower electronic states (14 atoms): 12 s on 8 vCPUs (AMD EPYC).", "HSE06-D3(BJ) single point of a molecule in our DFT code, with a search for lower electronic states (14 atoms): 30 s on 8 vCPUs (AMD EPYC).", "ωB97M-V single point of a molecule in our DFT code, with a search for lower electronic states (14 atoms): 75 s on 8 vCPUs (AMD EPYC).", "rev-vdW-DF2 single points on 3 structures in our DFT code, with a search for lower electronic states (154 atoms): 209 s on 16 vCPUs (Intel Xeon).", "RPBE single points on 3 structures in our DFT code, with a search for lower electronic states (154 atoms): 132 s on 16 vCPUs (AMD EPYC).", "HSE06-D3(BJ) single points on 3 structures in our DFT code, with a search for lower electronic states (154 atoms): 51 s on one H200.", "ωB97M-V single points on 3 structures in our DFT code, with a search for lower electronic states (154 atoms): 115 s on one H200.", "r²SCAN+rVV10 force constants by finite differences in our DFT code, 4 runs (140 to 154 atoms): 471 to 971 s each on 16 vCPUs (AMD EPYC, Intel Xeon).", "r²SCAN+rVV10 force constants by finite differences in our DFT code (14 atoms): 180 s on 8 vCPUs (AMD EPYC)."]}